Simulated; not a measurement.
{"formula": "La3AsNS", "space_group": "P2_1/m", "property": "electric field gradients and quadrupole couplings", "method": {"name": "r²SCAN+rVV10", "program": "dft", "known_error": "In our tests on 74 crystals, 83 quadrupole couplings of various elements lay typically 10% from the measured ones, and within 25% four times in five, though small ones can be far off."}, "notes": ["The gradients are for atoms at rest. Vzz is the tensor's principal value of largest size. A coupling is the size of eQVzz/h, for the isotope's tabulated quadrupole moment Q (Stone, IAEA, INDC(NDS)-0833, 2021). A site's number counts its element's sites in the structure's order."], "caution": "Some of these results are doubtful; see the notes after them.", "values": {"sites": {"La1": {"Vzz_1e21_V_per_m2": 15.6, "asymmetry": 0.0, "isotope": "139La", "quadrupole_coupling_size_MHz": 77.6, "highest_NQR_line_MHz": 16.6}, "La2": {"Vzz_1e21_V_per_m2": -13.4, "asymmetry": 0.72, "isotope": "139La", "quadrupole_coupling_size_MHz": 66.9, "highest_NQR_line_MHz": 13.6}, "La3": {"Vzz_1e21_V_per_m2": -13.6, "asymmetry": 0.25, "isotope": "139La", "quadrupole_coupling_size_MHz": 67.5, "highest_NQR_line_MHz": 14.4}, "As": {"Vzz_1e21_V_per_m2": 7.25, "asymmetry": 0.0, "Vzz_axis": "towards a neighbouring La", "isotope": "75As", "quadrupole_coupling_size_MHz": 54.5, "highest_NQR_line_MHz": 27.2}, "N": {"Vzz_1e21_V_per_m2": -1.28, "asymmetry": 0.39, "isotope": "14N", "quadrupole_coupling_size_MHz": 0.634, "highest_NQR_line_MHz": 0.536}, "S": {"Vzz_1e21_V_per_m2": 0.83, "asymmetry": 0.75, "isotope": "33S", "quadrupole_coupling_size_MHz": 1.4, "highest_NQR_line_MHz": 0.76}}}, "structure": {"cell": {"a": 8.645, "b": 4.15, "c": 9.322, "beta": 101.08}, "sites": [["La", "2e", 0.0849, 0.25, 0.3247], ["La", "2e", 0.3239, 0.25, 0.9857], ["La", "2e", 0.597, 0.25, 0.3465], ["As", "2e", 0.676, 0.25, 0.7054], ["N", "2e", 0.5927, 0.25, 0.105], ["S", "2e", 0.1503, 0.25, 0.643]], "relaxed_in": "r²SCAN+rVV10", "starting_structure": "a calculated one from the Alexandria database"}, "ground_state": {"method": "r²SCAN+rVV10", "program": "dft", "energy_above_hull_meV_per_atom": 126, "magnetic_order": "none"}, "notes_on_the_results": {"notes": ["By Löwdin's projections, As's p orbital along the axis of Vzz holds 1.32 electrons, and the two across it 1.33 each on average. These counts move charge from anions to cations, so they compare only between sites with like neighbours, and to about 0.03 electron. In our tests an imbalance of under 0.2 electron followed the gradient poorly.", "At La1, La2, La3, N and S, a coarser mesh of k-points may change the gradient by up to a quarter, or by 0.04 × 10²¹ V/m² where it is small."]}, "run_times": {"this_property": ["r²SCAN+rVV10 single point with electric field gradients, 2 runs (12 atoms): 15 s (252 k-points) and 25 s (576 k-points) on 16 vCPUs (AMD EPYC).", "r²SCAN+rVV10 single point (12 atoms, 252 k-points): 23 s on 16 vCPUs (AMD EPYC).", "Together these used 17 vCPU-minutes."]}}